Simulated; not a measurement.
{"formula": "Ti5O2", "space_group": "C2/c", "property": "optical response and colour of a metal", "method": {"name": "r²SCAN", "program": "dft", "known_error": "In our tests on 21 metals, its reflectance near 633 nm missed the measured one by 4 percentage points in the median, but by 19 to 28 in copper, TiN and AuAl₂, and in an earlier test by 38 in VN."}, "notes": ["The spectrum is that of independent particles, without local fields or spin–orbit coupling. The free electrons' damping isn't calculated, but taken as 0.1 eV. The transitions between bands are smeared by 0.1 eV, and their lifetimes, which would smooth peaks and dips, are left out.", "A reflectance is a flat surface's at normal incidence, and the colour is that of its mirror reflection in daylight. They and ε are means over polarisations. The film is free-standing and has that mean ε, and the sunlight is AM1.5G. The sphere is far smaller than the wavelength, and a value for a range is a mean over photon energy.", "The lowest plasmon is taken as the first energy at which ε₁ rises through zero with an ε₂ under 2, or under 5 if that zero is sharp. The strongest peak of energy loss can lie far higher. Over 8 eV ε₁ often grazes zero, so the plasmon can be many eV wide, and another zero could have counted. Its energy hasn't been tested against measurement."], "values": {"unscreened_plasma_energy_of_free_electrons_eV": 1.83, "least_unscreened_plasma_energy_over_polarisations_eV": 1.61, "polarisation_of_plasmon_and_onset": "in the direction in which the crystal conducts best", "lowest_plasmon_eV": 15.31, "interband_onset_eV": null, "reflectance_percent": {"450 nm": 52, "550 nm": 53, "633 nm": 52, "650 nm": 53}, "permittivity_at_633_nm": {"ε1": 5.1, "ε2": 23}, "interband_ε2": {"0.5 eV": 55, "0.75 eV": 44, "1 eV": 34, "1.25 eV": 27, "1.5 eV": 24, "2 eV": 22, "3 eV": 16, "5 eV": 8.1}, "colour_CIELAB": {"L*": 78, "a*": -1, "b*": 1, "C*": 1}, "sunlight_absorbed_by_an_opaque_piece_percent": 45, "daylight_through_a_10_nm_film_percent": 20, "width_of_hyperbolic_range_eV": 0.0, "absorption_of_a_small_sphere_in_water_um2_per_um3": {"400 to 700 nm": 13, "700 to 1350 nm": 4.7}, "mean_interband_ε2_from_800_to_2500_nm": 35}, "structure": {"cell": {"a": 12.993, "b": 5.17, "c": 5.594, "beta": 105.4}, "sites": [["Ti", "4e", 0, 0.0964, 0.25], ["Ti", "8f", 0.1028, 0.4192, 0.9524], ["Ti", "8f", 0.1991, 0.0828, 0.6528], ["O", "8f", 0.151, 0.2477, 0.3003]], "relaxed_in": "r²SCAN", "starting_structure": "a calculated one from the Open Quantum Materials Database"}, "ground_state": {"method": "r²SCAN", "program": "dft", "energy_above_hull_meV_per_atom": 12, "magnetic_order": "none"}, "notes_on_the_results": {"notes": ["The free electrons' plasma energy is 1.83 eV (2.2 at 30° from a, 1.7 along b and 1.6 at 45° from c). The plasmon is given for light polarised in the direction in which the crystal conducts best. That polarisation's ε₁ first rises through zero at 0.62 eV, but with an ε₂ of 57 that is too damped to count as a plasmon. The lowest zero that is sharp, or has little loss, is the plasmon at 15.31 eV.", "For light polarised in the direction in which the crystal conducts best, the ε₂ of the transitions between bands is already over 1 at 0.3 eV, the lowest energy that is looked at, so no onset is given. A clear window, in which it stays under 1 just above the plasmon, is looked for only where the plasmon lies under 5 eV.", "At 633 nm, depending on the polarisation, the reflectance runs from 48 to 55%, a contrast of 7 points.", "The absorption of a small sphere of it in water has no strong, clear peak between 0.5 and 5 eV, but rises to 64 μm² per μm³ by 5 eV. The sphere's plasmon needs ε₁ near −3.5 and a small ε₂.", "From 2.35 eV to 3.38 eV, ε₁ is negative for one polarisation and positive for another, and that is the widest of several such stretches. But to count as hyperbolic it has to be larger in size than ε₂ in both, and no such range is 0.05 eV wide. Within that stretch it comes nearest at 2.77 eV, where ε is −0.99 + 17i along b and 1.1 + 18i at 32° from a."]}, "run_times": {"this_property": ["r²SCAN single point with independent-particle optics (14 atoms, 360 k-points, 108 empty bands): 19 min on 16 vCPUs (AMD EPYC)."]}}